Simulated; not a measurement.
{"series": "The ions of TaCl₄₋ₙ(NMe2)ₙ, in the gas", "what_changes": "the number of Cl ligands that NMe2 replaces, n", "about": "These values are gathered from the members' own records, and the series may have further members that aren't given here. A pair of members is compared in the methods that have both. The methods disagree on it if two put it in opposite orders, each by more than any stated margin, and it's otherwise too close to tell if one is within that margin. Signs are counted likewise. A percentage is null where the mean size is within the margin. Agreement between methods doesn't show that they're right.", "quantities": [{"quantity": "the vertical ionisation energy, in eV", "methods_and_checks": ["Single points in PySCF, in a triple-zeta basis with diffuse functions (quadruple zeta for CCSD(T)), on ωB97X-D3(BJ) structures, with a shared spin–orbit shift and, unless the value is vertical, zero-point energy. A member may never have been made. The check that follows covers only the members that are marked as within it. On 24 measured vertical ionisation energies of transition metals' compounds (d⁰ and d¹⁰ halides and oxides, metallocenes and two carbonyls), ωB97M-V is off by a mean of 0.22 eV (2.3%), which passes the limit of 5% that was set beforehand, as do its trends."], "members": [{"member": "TaCl4", "ωB97M-V": 7.76, "PBE0-D3(BJ)": 7.63, "r²SCAN-D4": 7.49, "B2GP-PLYP-D3(BJ)": 7.47, "CCSD(T)": 7.55}, {"member": "TaCl3(NMe2)", "ωB97M-V": 6.97, "PBE0-D3(BJ)": 6.85, "r²SCAN-D4": 6.72, "B2GP-PLYP-D3(BJ)": 6.69, "CCSD(T)": 6.79}, {"member": "Ta(NMe2)4", "ωB97M-V": 5.15, "PBE0-D3(BJ)": 5.04, "r²SCAN-D4": 4.93, "B2GP-PLYP-D3(BJ)": 4.86}], "agreement": {"margin": 0.05, "all methods": {"on_each_member's_sign": {"agree": 3, "disagree": 0}, "on_each_pair's_order": {"agree": 3, "disagree": 0}}, "PBE0-D3(BJ) against ωB97M-V": {"on_each_member's_sign": {"agree": 3, "disagree": 0}, "on_each_pair's_order": {"agree": 3, "disagree": 0}, "mean_difference": -0.12, "mean_absolute_difference_as_percent_of_the_mean_size": 1.8, "mean_absolute_difference_in_changes_between_members_as_percent_of_their_mean_size": 0.8}, "r²SCAN-D4 against ωB97M-V": {"on_each_member's_sign": {"agree": 3, "disagree": 0}, "on_each_pair's_order": {"agree": 3, "disagree": 0}, "mean_difference": -0.247, "mean_absolute_difference_as_percent_of_the_mean_size": 3.7, "mean_absolute_difference_in_changes_between_members_as_percent_of_their_mean_size": 1.9}, "B2GP-PLYP-D3(BJ) against ωB97M-V": {"on_each_member's_sign": {"agree": 3, "disagree": 0}, "on_each_pair's_order": {"agree": 3, "disagree": 0}, "mean_difference": -0.287, "mean_absolute_difference_as_percent_of_the_mean_size": 4.3, "mean_absolute_difference_in_changes_between_members_as_percent_of_their_mean_size": 0.4}, "CCSD(T) against ωB97M-V": {"on_each_member's_sign": {"agree": 2, "disagree": 0}, "on_each_pair's_order": {"agree": 1, "disagree": 0}, "mean_difference": -0.195, "mean_absolute_difference_as_percent_of_the_mean_size": 2.6, "mean_absolute_difference_in_changes_between_members_as_percent_of_their_mean_size": 3.8}}}, {"quantity": "the adiabatic ionisation energy, in eV", "methods_and_checks": ["Single points in PySCF, in a triple-zeta basis with diffuse functions (quadruple zeta for CCSD(T)), on ωB97X-D3(BJ) structures, with a shared spin–orbit shift and, unless the value is vertical, zero-point energy. A member may never have been made. Each ion has the lowest form that any start reached. Other isomers weren't searched for, and may lie lower. The check that follows covers only the members that are marked as within it. On 23 measured adiabatic ionisation energies of transition metals' compounds (small oxides, carbonyls, Cp compounds and three monofluorides), ωB97M-V is off by a mean of 0.22 eV (2.9%), which passes the limit of 5% that was set beforehand, as do its trends."], "members": [{"member": "TaCl4", "ωB97M-V": 7.26, "PBE0-D3(BJ)": 7.13, "r²SCAN-D4": 7.02, "B2GP-PLYP-D3(BJ)": 7.02, "CCSD(T)": 7.13}, {"member": "TaCl3(NMe2)", "ωB97M-V": 6.5, "PBE0-D3(BJ)": 6.4, "r²SCAN-D4": 6.3, "B2GP-PLYP-D3(BJ)": 6.28, "CCSD(T)": 6.39}, {"member": "Ta(NMe2)4", "ωB97M-V": 4.42, "PBE0-D3(BJ)": 4.3, "r²SCAN-D4": 4.18, "B2GP-PLYP-D3(BJ)": 4.14}], "agreement": {"margin": 0.05, "all methods": {"on_each_member's_sign": {"agree": 3, "disagree": 0}, "on_each_pair's_order": {"agree": 3, "disagree": 0}}, "PBE0-D3(BJ) against ωB97M-V": {"on_each_member's_sign": {"agree": 3, "disagree": 0}, "on_each_pair's_order": {"agree": 3, "disagree": 0}, "mean_difference": -0.117, "mean_absolute_difference_as_percent_of_the_mean_size": 1.9, "mean_absolute_difference_in_changes_between_members_as_percent_of_their_mean_size": 1.1}, "r²SCAN-D4 against ωB97M-V": {"on_each_member's_sign": {"agree": 3, "disagree": 0}, "on_each_pair's_order": {"agree": 3, "disagree": 0}, "mean_difference": -0.227, "mean_absolute_difference_as_percent_of_the_mean_size": 3.7, "mean_absolute_difference_in_changes_between_members_as_percent_of_their_mean_size": 1.4}, "B2GP-PLYP-D3(BJ) against ωB97M-V": {"on_each_member's_sign": {"agree": 3, "disagree": 0}, "on_each_pair's_order": {"agree": 3, "disagree": 0}, "mean_difference": -0.247, "mean_absolute_difference_as_percent_of_the_mean_size": 4.1, "mean_absolute_difference_in_changes_between_members_as_percent_of_their_mean_size": 2.1}, "CCSD(T) against ωB97M-V": {"on_each_member's_sign": {"agree": 2, "disagree": 0}, "on_each_pair's_order": {"agree": 1, "disagree": 0}, "mean_difference": -0.12, "mean_absolute_difference_as_percent_of_the_mean_size": 1.7, "mean_absolute_difference_in_changes_between_members_as_percent_of_their_mean_size": 2.6}}}, {"quantity": "the adiabatic electron affinity, in eV", "methods_and_checks": ["Single points in PySCF, in a triple-zeta basis with diffuse functions (quadruple zeta for CCSD(T)), on ωB97X-D3(BJ) structures, with a shared spin–orbit shift and, unless the value is vertical, zero-point energy. A member may never have been made. Each ion has the lowest form that any start reached. Other isomers weren't searched for, and may lie lower. The check that follows covers only the members that are marked as within it. On 36 measured adiabatic electron affinities of transition metals' compounds (mostly oxides and carbonyls, with only two halides), ωB97M-V is off by a mean of 0.20 eV (9.8%), which passes the limit of 12% that was set beforehand, as do its trends."], "members": [{"member": "TaCl4", "note": "The singlet of TaCl4⁻ lies too close to its triplet to be sure of its spin.", "ωB97M-V": 1.92, "PBE0-D3(BJ)": 1.79, "r²SCAN-D4": 1.7, "B2GP-PLYP-D3(BJ)": 1.74, "CCSD(T)": 1.82}, {"member": "TaCl3(NMe2)", "note": "The triplet of TaCl3(NMe2)⁻ lies too close to its singlet to be sure of its spin. In ωB97M-V, TaCl3(NMe2)⁻ is a mixture of spins (⟨S²⟩ is 0.30, against 0.00 for a pure singlet), and no energy is corrected for that.", "ωB97M-V": 1.14, "PBE0-D3(BJ)": 0.99, "r²SCAN-D4": 1.0, "B2GP-PLYP-D3(BJ)": 1.0, "CCSD(T)": 1.16}, {"member": "Ta(NMe2)4", "note": "In ωB97M-V the anion lies above the neutral and a free electron, so it's at best metastable.", "ωB97M-V": -0.28, "PBE0-D3(BJ)": -0.5, "r²SCAN-D4": -0.31, "B2GP-PLYP-D3(BJ)": -0.32}], "agreement": {"margin": 0.05, "all methods": {"on_each_member's_sign": {"agree": 3, "disagree": 0}, "on_each_pair's_order": {"agree": 3, "disagree": 0}}, "PBE0-D3(BJ) against ωB97M-V": {"on_each_member's_sign": {"agree": 3, "disagree": 0}, "on_each_pair's_order": {"agree": 3, "disagree": 0}, "mean_difference": -0.167, "mean_absolute_difference_as_percent_of_the_mean_size": 15.0, "mean_absolute_difference_in_changes_between_members_as_percent_of_their_mean_size": 4.1}, "r²SCAN-D4 against ωB97M-V": {"on_each_member's_sign": {"agree": 3, "disagree": 0}, "on_each_pair's_order": {"agree": 3, "disagree": 0}, "mean_difference": -0.13, "mean_absolute_difference_as_percent_of_the_mean_size": 11.7, "mean_absolute_difference_in_changes_between_members_as_percent_of_their_mean_size": 8.6}, "B2GP-PLYP-D3(BJ) against ωB97M-V": {"on_each_member's_sign": {"agree": 3, "disagree": 0}, "on_each_pair's_order": {"agree": 3, "disagree": 0}, "mean_difference": -0.12, "mean_absolute_difference_as_percent_of_the_mean_size": 10.8, "mean_absolute_difference_in_changes_between_members_as_percent_of_their_mean_size": 6.4}, "CCSD(T) against ωB97M-V": {"on_each_member's_sign": {"agree": 2, "disagree": 0}, "on_each_pair's_order": {"agree": 1, "disagree": 0}, "mean_difference": -0.04, "mean_absolute_difference_as_percent_of_the_mean_size": 3.9, "mean_absolute_difference_in_changes_between_members_as_percent_of_their_mean_size": 15.4}}}, {"quantity": "the peak of the total cross section for ionisation by electrons, in Å²", "methods_and_checks": ["The binary-encounter-Bethe (BEB) model, on PySCF's Hartree–Fock orbitals with its threshold moved to DFT's ionisation energy, or on G₀W₀'s levels from ωB97X-D3(BJ). Both have core potentials beyond Ne. On 1 measured peak cross section of a transition metal's compound, BEB on Hartree–Fock's levels is off by 0.30 Å² (2.0%), but that is too few to judge."], "members": [{"member": "TaCl4", "BEB on Hartree–Fock's levels": 15.6, "BEB on G₀W₀'s levels": 18.0}, {"member": "TaCl3(NMe2)", "BEB on Hartree–Fock's levels": 20.5, "BEB on G₀W₀'s levels": 23.7}, {"member": "Ta(NMe2)4", "BEB on Hartree–Fock's levels": 36.3, "BEB on G₀W₀'s levels": 42.6}], "agreement": {"BEB on G₀W₀'s levels against BEB on Hartree–Fock's levels": {"on_each_member's_sign": {"agree": 3, "disagree": 0}, "on_each_pair's_order": {"agree": 3, "disagree": 0}, "mean_difference": 3.97, "mean_absolute_difference_as_percent_of_the_mean_size": 16.4, "mean_absolute_difference_in_changes_between_members_as_percent_of_their_mean_size": 18.8}}}, {"quantity": "the mean static electronic polarisability, in Å³", "methods_and_checks": ["ωB97M-V without its VV10 term, in PySCF, with all electrons in x2c-TZVPPall and diffuse functions. The polarisability is the electronic part alone, from the dipole in small static fields. The check that follows covers only the members that are marked as within it. On 16 measured polarisabilities (of hydrides, halides, three metallocenes and OsO4), ωB97M-V is off by a mean of 0.31 Å³ (3.6%), which passes the limit of 6% that was set beforehand, as do its trends."], "members": [{"member": "TaCl4", "ωB97M-V": 14.7}, {"member": "TaCl3(NMe2)", "ωB97M-V": 18.0}, {"member": "Ta(NMe2)4", "ωB97M-V": 28.0}]}]}